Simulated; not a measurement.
{"series": "Ions by the loss of X from In(OMe)X2, in the gas", "what_changes": "the ligand X", "about": "These values are gathered from the members' own records, and the series may have further members that aren't given here. A pair of members is compared in the methods that have both. The methods disagree on it if two put it in opposite orders, each by more than any stated margin, and it's otherwise too close to tell if one is within that margin. Signs are counted likewise. A percentage is null where the mean size is within the margin. Agreement between methods doesn't show that they're right.", "quantities": [{"quantity": "the threshold at 0 K of dissociative attachment, with the electron on what is lost, in eV", "methods_and_checks": ["A threshold is the least energy that an electron has to bring for the parts at rest, with no barrier or resonance calculated, and a negative one means that the step gives out energy. Single points in PySCF, in a triple-zeta basis with diffuse functions (quadruple zeta for CCSD(T)), on ωB97X-D3(BJ) structures, with a shared spin–orbit shift and, unless the value is vertical, zero-point energy. A member may never have been made. Each ion has the lowest form that any start reached. Other isomers weren't searched for, and may lie lower. Thresholds of attachment aren't checked against measurements."], "members": [{"member": "e⁻ + InH2(OMe) → InH(OMe) + H⁻ (X = H)", "ωB97M-V": 2.22, "PBE0-D3(BJ)": 2.22, "r²SCAN-D4": 2.13, "B2GP-PLYP-D3(BJ)": 2.34, "CCSD(T)": 2.24}, {"member": "e⁻ + InMe2(OMe) → InMe(OMe) + CH3⁻ (X = Me)", "ωB97M-V": 2.62, "PBE0-D3(BJ)": 2.6, "r²SCAN-D4": 2.46, "B2GP-PLYP-D3(BJ)": 2.59, "CCSD(T)": 2.6}, {"member": "e⁻ + InCl2(OMe) → InCl(OMe) + Cl⁻ (X = Cl)", "ωB97M-V": 0.15, "PBE0-D3(BJ)": 0.09, "r²SCAN-D4": 0.03, "B2GP-PLYP-D3(BJ)": 0.13, "CCSD(T)": 0.2}], "agreement": {"margin": 0.05, "all methods": {"on_each_member's_sign": {"agree": 2, "disagree": 0, "too_close_to_tell": 1}, "on_each_pair's_order": {"agree": 3, "disagree": 0}}, "PBE0-D3(BJ) against ωB97M-V": {"on_each_member's_sign": {"agree": 3, "disagree": 0}, "on_each_pair's_order": {"agree": 3, "disagree": 0}, "mean_difference": -0.0267, "mean_absolute_difference_as_percent_of_the_mean_size": 1.6, "mean_absolute_difference_in_changes_between_members_as_percent_of_their_mean_size": 2.4}, "r²SCAN-D4 against ωB97M-V": {"on_each_member's_sign": {"agree": 2, "disagree": 0, "too_close_to_tell": 1}, "on_each_pair's_order": {"agree": 3, "disagree": 0}, "mean_difference": -0.123, "mean_absolute_difference_as_percent_of_the_mean_size": 7.4, "mean_absolute_difference_in_changes_between_members_as_percent_of_their_mean_size": 2.8}, "B2GP-PLYP-D3(BJ) against ωB97M-V": {"on_each_member's_sign": {"agree": 3, "disagree": 0}, "on_each_pair's_order": {"agree": 3, "disagree": 0}, "mean_difference": 0.0233, "mean_absolute_difference_as_percent_of_the_mean_size": 3.4, "mean_absolute_difference_in_changes_between_members_as_percent_of_their_mean_size": 6.1}, "CCSD(T) against ωB97M-V": {"on_each_member's_sign": {"agree": 3, "disagree": 0}, "on_each_pair's_order": {"agree": 3, "disagree": 0}, "mean_difference": 0.0167, "mean_absolute_difference_as_percent_of_the_mean_size": 1.8, "mean_absolute_difference_in_changes_between_members_as_percent_of_their_mean_size": 2.8}}}, {"quantity": "the threshold at 0 K of dissociative ionisation, in eV", "methods_and_checks": ["A threshold is the least energy that an electron has to bring for the parts at rest, with no barrier or resonance calculated, and a negative one means that the step gives out energy. Single points in PySCF, in a triple-zeta basis with diffuse functions (quadruple zeta for CCSD(T)), on ωB97X-D3(BJ) structures, with a shared spin–orbit shift and, unless the value is vertical, zero-point energy. A member may never have been made. Each ion has the lowest form that any start reached. Other isomers weren't searched for, and may lie lower. The check that follows covers only the members that are marked as within it. On 16 measured thresholds of dissociative ionisation (of halomethanes, three hydrides and three carbonyls), ωB97M-V is off by a mean of 0.25 eV (2.1%), which passes the limit of 3% that was set beforehand, as do its trends."], "members": [{"member": "e⁻ + InH2(OMe) → InH(OMe)⁺ + H + 2 e⁻ (X = H)", "ωB97M-V": 9.95, "PBE0-D3(BJ)": 9.81, "r²SCAN-D4": 9.89, "B2GP-PLYP-D3(BJ)": 9.79, "CCSD(T)": 9.94}, {"member": "e⁻ + InMe2(OMe) → InMe(OMe)⁺ + CH3 + 2 e⁻ (X = Me)", "ωB97M-V": 9.24, "PBE0-D3(BJ)": 9.11, "r²SCAN-D4": 9.0, "B2GP-PLYP-D3(BJ)": 9.09, "CCSD(T)": 9.24}, {"member": "e⁻ + InCl2(OMe) → InCl(OMe)⁺ + Cl + 2 e⁻ (X = Cl)", "ωB97M-V": 11.5, "PBE0-D3(BJ)": 11.42, "r²SCAN-D4": 11.49, "B2GP-PLYP-D3(BJ)": 11.39, "CCSD(T)": 11.49}], "agreement": {"margin": 0.05, "all methods": {"on_each_member's_sign": {"agree": 3, "disagree": 0}, "on_each_pair's_order": {"agree": 3, "disagree": 0}}, "PBE0-D3(BJ) against ωB97M-V": {"on_each_member's_sign": {"agree": 3, "disagree": 0}, "on_each_pair's_order": {"agree": 3, "disagree": 0}, "mean_difference": -0.117, "mean_absolute_difference_as_percent_of_the_mean_size": 1.1, "mean_absolute_difference_in_changes_between_members_as_percent_of_their_mean_size": 2.7}, "r²SCAN-D4 against ωB97M-V": {"on_each_member's_sign": {"agree": 3, "disagree": 0}, "on_each_pair's_order": {"agree": 3, "disagree": 0}, "mean_difference": -0.103, "mean_absolute_difference_as_percent_of_the_mean_size": 1.0, "mean_absolute_difference_in_changes_between_members_as_percent_of_their_mean_size": 10.2}, "B2GP-PLYP-D3(BJ) against ωB97M-V": {"on_each_member's_sign": {"agree": 3, "disagree": 0}, "on_each_pair's_order": {"agree": 3, "disagree": 0}, "mean_difference": -0.14, "mean_absolute_difference_as_percent_of_the_mean_size": 1.4, "mean_absolute_difference_in_changes_between_members_as_percent_of_their_mean_size": 2.2}, "CCSD(T) against ωB97M-V": {"on_each_member's_sign": {"agree": 3, "disagree": 0}, "on_each_pair's_order": {"agree": 3, "disagree": 0}, "mean_difference": -0.00667, "mean_absolute_difference_as_percent_of_the_mean_size": 0.1, "mean_absolute_difference_in_changes_between_members_as_percent_of_their_mean_size": 0.4}}}, {"quantity": "the threshold at 0 K of dissociative attachment, with the electron on what remains, in eV", "methods_and_checks": ["A threshold is the least energy that an electron has to bring for the parts at rest, with no barrier or resonance calculated, and a negative one means that the step gives out energy. Single points in PySCF, in a triple-zeta basis with diffuse functions (quadruple zeta for CCSD(T)), on ωB97X-D3(BJ) structures, with a shared spin–orbit shift and, unless the value is vertical, zero-point energy. A member may never have been made. Each ion has the lowest form that any start reached. Other isomers weren't searched for, and may lie lower. Thresholds of attachment aren't checked against measurements."], "members": [{"member": "e⁻ + InH2(OMe) → InH(OMe)⁻ + H (X = H)", "ωB97M-V": 1.14, "PBE0-D3(BJ)": 1.05, "r²SCAN-D4": 1.07, "B2GP-PLYP-D3(BJ)": 1.05, "CCSD(T)": 1.08}, {"member": "e⁻ + InMe2(OMe) → InMe(OMe)⁻ + CH3 (X = Me)", "ωB97M-V": 0.94, "PBE0-D3(BJ)": 0.89, "r²SCAN-D4": 0.71, "B2GP-PLYP-D3(BJ)": 0.84, "CCSD(T)": 0.86}, {"member": "e⁻ + InCl2(OMe) → InCl(OMe)⁻ + Cl (X = Cl)", "ωB97M-V": 0.75, "PBE0-D3(BJ)": 0.75, "r²SCAN-D4": 0.77, "B2GP-PLYP-D3(BJ)": 0.65, "CCSD(T)": 0.7}], "agreement": {"margin": 0.05, "all methods": {"on_each_member's_sign": {"agree": 3, "disagree": 0}, "on_each_pair's_order": {"agree": 2, "disagree": 1}}, "PBE0-D3(BJ) against ωB97M-V": {"on_each_member's_sign": {"agree": 3, "disagree": 0}, "on_each_pair's_order": {"agree": 3, "disagree": 0}, "mean_difference": -0.0467, "mean_absolute_difference_as_percent_of_the_mean_size": 4.9, "mean_absolute_difference_in_changes_between_members_as_percent_of_their_mean_size": 23.1}, "r²SCAN-D4 against ωB97M-V": {"on_each_member's_sign": {"agree": 3, "disagree": 0}, "on_each_pair's_order": {"agree": 2, "disagree": 1}, "mean_difference": -0.0933, "mean_absolute_difference_as_percent_of_the_mean_size": 11.3, "mean_absolute_difference_in_changes_between_members_as_percent_of_their_mean_size": 64.1}, "B2GP-PLYP-D3(BJ) against ωB97M-V": {"on_each_member's_sign": {"agree": 3, "disagree": 0}, "on_each_pair's_order": {"agree": 3, "disagree": 0}, "mean_difference": -0.0967, "mean_absolute_difference_as_percent_of_the_mean_size": 10.2, "mean_absolute_difference_in_changes_between_members_as_percent_of_their_mean_size": 2.6}, "CCSD(T) against ωB97M-V": {"on_each_member's_sign": {"agree": 3, "disagree": 0}, "on_each_pair's_order": {"agree": 3, "disagree": 0}, "mean_difference": -0.0633, "mean_absolute_difference_as_percent_of_the_mean_size": 6.7, "mean_absolute_difference_in_changes_between_members_as_percent_of_their_mean_size": 7.7}}}]}